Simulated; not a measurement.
{"material": "amorphous SiO₂/largely crystalline HfO₂ with an oxide layer of 75% La and 25% Dy", "family": "dipole layers between amorphous silica and largely crystalline hafnia", "design": {"dopant": "La", "codopant": "Dy", "share": 25}, "added_cations_1e14_per_cm2": {"Dy": 1.81, "La": 5.44}, "method": "Learned potentials made this structure. NEP89 quenched the two films, and PET-MAD relaxed them, and then, with every mass set to 25 u, melted the middle of the stack at 5000 K, held it at 3200 K for 4.5 ps, cooled it to 1400 K in 9 ps and then to 100 K, and relaxed it. r²SCAN in our DFT code at 500 eV (PAW, Γ point, dipole correction) then relaxed it for up to 12 steps, towards 0.12 eV/Å. Atoms tagged 0 stayed where the potentials put them, and those tagged 2 moved as one body. The undoped stacks' and crystalline oxides' values were calculated beforehand in our DFT code, with the same PAW files. A threshold shift is the vacuum step of a blank, which is the same stack with a layer of HfO₂, less this stack's. The learned potential is poor for open 4f shells, so it melted Y in place of Dy, and only the DFT relaxation tells the two apart. There Dy is trivalent, with its 4f electrons held in the core, so their levels are left out of the gap.", "check_against_measurements": "This method missed its check: for six elements, differences between mean shifts were 0.32 V off, where 0.25 was allowed and predicting no change gives 0.44. That supports a large change's direction, and not its size. The other quantities are unchecked. Measured with Dy alone, in other stacks: about −0.25 V from a 1 nm cap, of which an unknown share reached the interface (Van Elshocht et al., Journal of Vacuum Science and Technology B 27, 209, 2009).", "limits": "There is no silicon channel, gate metal or fixed charge, and the layer was put at the interface by hand. The potentials have no explicit long-range electrostatics. PET-MAD's energies favour large dipoles more than r²SCAN's do, so it probably exaggerates differences between layers. The slab's free faces can set its gap. The melt's height is fixed by an assumed volume for each oxide, which the added thickness mostly repeats.", "note": "This is one small glass. Its step scatters from glass to glass by 0.6 to 1.2 V, depending on the layer, so only the mean of many is a prediction. A state's shares are as our DFT code divides it among the atoms, and another division would give other shares.", "caution": "Some of these results are doubtful; see the notes after them.", "zero_of_the_shifts": "The blank only adds HfO₂ to HfO₂, which should shift nothing, yet its vacuum step lies 0.26 ± 0.05 V from that of the stack with no layer, for an unknown cause. So the zero of these shifts is unsure by about that much, and those from the blank were mostly more negative than the measured ones.", "threshold_shift_of_all_cells_V": {"mean": -0.62, "standard_error": 0.06, "cells": 127, "mean_from_the_stack_with_no_layer": -0.359}, "r2SCAN": {"vacuum_step_hafnia_less_silica_eV": -0.521, "slab_gap_eV": 4.233, "highest_filled_state_shares": {"O": 0.95, "Si": 0.0, "Hf": 0.04, "La": 0.01, "Dy": 0.0}, "lowest_empty_state_shares": {"O": 0.4, "Si": 0.0, "Hf": 0.6, "La": 0.01, "Dy": 0.0}, "threshold_shift_V": -1.067, "largest_force_left_eV_per_angstrom": 0.178, "dopants": {"Dy": {"effective_coordination_number": 4.68, "oxygen_bond_angstrom": 2.218, "share_of_its_oxygens_on_Si": 0.5, "share_of_its_oxygens_on_Hf": 0.4}, "La": {"effective_coordination_number": 5.21, "oxygen_bond_angstrom": 2.384, "share_of_its_oxygens_on_Si": 0.19, "share_of_its_oxygens_on_Hf": 0.77}}, "Si_O_Si_bridges": 45, "oxygens_on_one_Si": 6, "O_O_bonds": 0}, "structure_from_the_learned_potentials": {"cell_angstrom": [10.5, 10.5, 29.0], "elements": "O Si O O Si O O O O O O O Si Si O O Si Si O O Si O O O O O O Si Si O Si Si O Si Si Si O Si O O O Si Si O O O O O Si Si O O Si Si O O O O O O Si O O O O Si O O O O Si O O O O Hf O O Hf O O O O O O O Hf O O O O O O Hf O O O O Hf O O O Hf Hf O O Hf Hf O O O O O O O O Hf O Hf O Hf Hf O Hf O Hf O Hf O Hf Hf O Hf O O Hf O Hf Hf O O Hf O Hf O O La Dy O O O O La O O O O La Dy La La O La O", "tags": "11101010001001110000010010011111101100010101111100010010000101001011001012222211221111222121212211221211112221111112122212222121211121212221121111111111111111111111", "positions_angstrom": [[2.032, 5.435, 9.833], [2.04, 8.117, 12.074], [10.411, 1.61, 10.808], [10.174, 3.996, 5.177], [4.101, 3.122, 12.044], [6.128, 1.006, 5.654], [3.593, 3.653, 13.499], [4.032, 7.667, 8.278], [0.287, 7.834, 7.492], [8.171, 8.088, 7.842], [5.779, 0.118, 12.29], [9.475, 1.37, 5.568], [5.433, 10.312, 6.549], [2.919, 4.137, 9.4], [9.767, 8.61, 9.848], [8.709, 0.455, 12.379], [9.619, 8.668, 8.242], [2.504, 10.096, 6.81], [2.319, 4.42, 5.555], [2.261, 8.677, 6.008], [0.765, 8.012, 5.948], [6.984, 6.896, 9.955], [1.303, 0.606, 6.437], [10.314, 9.224, 5.337], [5.718, 7.149, 12.304], [5.412, 8.695, 6.231], [7.575, 3.194, 5.478], [1.265, 5.545, 11.26], [4.819, 0.507, 11.086], [5.484, 1.52, 9.99], [7.066, 6.79, 11.577], [8.781, 1.372, 11.077], [10.107, 4.001, 9.727], [4.936, 7.294, 6.974], [7.268, 3.703, 12.396], [0.622, 2.995, 10.447], [6.409, 2.52, 7.781], [6.594, 1.3, 8.842], [6.242, 6.45, 7.421], [1.943, 2.821, 9.529], [8.523, 5.543, 8.4], [9.821, 7.815, 11.244], [10.264, 0.127, 6.221], [8.002, 1.06, 9.657], [1.006, 3.969, 11.778], [2.893, 8.932, 13.101], [8.384, 7.731, 12.003], [7.462, 5.262, 12.077], [9.132, 2.937, 5.885], [0.816, 5.0, 5.809], [6.099, 10.469, 8.032], [2.365, 8.169, 10.464], [6.217, 2.586, 6.156], [9.75, 4.507, 8.274], [10.354, 6.3, 11.026], [9.269, 3.171, 7.489], [0.504, 5.069, 7.407], [4.152, 6.164, 6.097], [0.719, 6.55, 5.244], [4.357, 9.693, 10.253], [3.755, 4.588, 6.328], [2.096, 6.447, 12.347], [2.544, 9.824, 8.402], [3.454, 4.271, 7.892], [1.586, 3.891, 19.569], [7.463, 6.754, 8.414], [5.742, 3.164, 12.213], [8.303, 2.902, 11.458], [3.888, 0.28, 6.408], [4.923, 3.544, 5.829], [3.371, 8.79, 9.339], [9.679, 10.195, 7.684], [1.657, 0.771, 19.16], [2.761, 2.4, 21.803], [0.035, 2.391, 21.998], [4.165, 7.641, 22.293], [2.793, 0.643, 23.754], [8.044, 0.643, 23.755], [0.599, 7.527, 17.652], [3.919, 7.619, 15.419], [0.029, 5.888, 22.002], [8.039, 4.142, 23.769], [4.232, 5.819, 18.444], [8.423, 9.915, 17.598], [5.238, 9.832, 17.734], [1.396, 2.941, 15.901], [9.412, 4.138, 22.294], [2.789, 4.14, 23.764], [0.354, 0.636, 23.813], [9.204, 4.185, 20.076], [2.752, 5.886, 21.806], [9.349, 4.636, 15.695], [8.002, 5.886, 21.808], [8.027, 5.841, 19.651], [8.011, 2.402, 21.808], [0.035, 9.386, 21.995], [6.94, 5.663, 17.802], [3.983, 8.147, 19.999], [1.502, 2.391, 23.386], [8.041, 7.639, 23.759], [0.048, 9.173, 18.801], [5.6, 7.646, 23.823], [6.8, 0.492, 17.246], [3.391, 2.953, 15.751], [0.869, 9.848, 15.353], [4.766, 4.37, 16.087], [4.165, 4.142, 22.293], [6.753, 2.394, 23.39], [5.281, 9.39, 22.002], [6.932, 0.439, 19.546], [9.747, 7.648, 16.061], [6.732, 4.115, 19.778], [9.117, 7.536, 20.279], [4.091, 3.986, 20.131], [2.308, 8.842, 17.617], [0.35, 7.639, 23.818], [5.336, 4.089, 18.265], [5.605, 0.642, 23.816], [9.417, 7.637, 22.291], [5.598, 4.142, 23.822], [8.618, 9.394, 19.601], [4.17, 0.644, 22.29], [2.789, 7.639, 23.761], [6.749, 5.891, 23.394], [5.286, 2.395, 22.001], [7.946, 2.398, 19.621], [5.278, 5.894, 22.007], [5.452, 9.56, 19.749], [2.759, 9.389, 21.805], [2.598, 5.66, 19.558], [2.137, 9.25, 19.619], [9.485, 1.22, 15.246], [1.501, 9.386, 23.386], [1.644, 5.839, 17.671], [8.011, 9.389, 21.806], [2.859, 2.295, 19.659], [0.347, 4.138, 23.82], [9.422, 0.638, 22.288], [6.751, 9.391, 23.388], [4.061, 0.564, 20.188], [9.302, 0.709, 20.24], [1.497, 5.886, 23.39], [6.497, 2.389, 17.855], [8.351, 6.198, 16.286], [9.149, 2.26, 18.049], [0.413, 8.52, 12.24], [9.228, 9.638, 14.354], [6.035, 1.359, 13.945], [6.819, 8.129, 19.351], [6.73, 6.827, 15.341], [9.437, 6.159, 18.134], [3.915, 4.02, 10.692], [0.079, 4.048, 17.796], [3.658, 2.717, 17.816], [4.095, 1.182, 15.169], [7.546, 3.208, 13.904], [3.697, 1.558, 11.772], [4.798, 6.087, 14.073], [2.957, 9.559, 15.193], [0.136, 0.556, 17.276], [9.974, 2.997, 14.229], [6.944, 0.067, 15.321], [5.246, 7.436, 17.252], [1.453, 7.342, 19.732]]}, "structure_after_r2SCAN": {"cell_angstrom": [10.5, 10.5, 29.0], "elements": "O Si O O Si O O O O O O O Si Si O O Si Si O O Si O O O O O O Si Si O Si Si O Si Si Si O Si O O O Si Si O O O O O Si Si O O Si Si O O O O O O Si O O O O Si O O O O Si O O O O Hf O O Hf O O O O O O O Hf O O O O O O Hf O O O O Hf O O O Hf Hf O O Hf Hf O O O O O O O O Hf O Hf O Hf Hf O Hf O Hf O Hf O Hf Hf O Hf O O Hf O Hf Hf O O Hf O Hf O O La Dy O O O O La O O O O La Dy La La O La O", "tags": "11101010001001110000010010011111101100010101111100010010000101001011001012222211221111222121212211221211112221111112122212222121211121212221121111111111111111111111", "positions_angstrom": [[2.161, 5.428, 9.871], [2.093, 8.155, 12.06], [10.375, 1.717, 10.891], [10.174, 3.996, 5.177], [4.229, 3.087, 12.034], [6.128, 1.006, 5.654], [3.606, 3.673, 13.41], [4.032, 7.667, 8.278], [0.287, 7.834, 7.492], [8.171, 8.088, 7.842], [5.715, -0.052, 12.286], [9.475, 1.37, 5.568], [5.433, 10.312, 6.549], [3.013, 4.113, 9.428], [9.807, 8.63, 9.836], [8.428, 0.65, 12.241], [9.619, 8.668, 8.242], [2.504, 10.096, 6.81], [2.319, 4.42, 5.555], [2.261, 8.677, 6.008], [0.765, 8.012, 5.948], [6.997, 6.944, 9.929], [1.303, 0.606, 6.437], [10.314, 9.224, 5.337], [5.741, 7.346, 12.211], [5.412, 8.695, 6.231], [7.575, 3.194, 5.478], [1.352, 5.59, 11.261], [4.822, 0.451, 11.096], [5.572, 1.491, 10.061], [7.082, 6.908, 11.542], [8.703, 1.5, 10.928], [10.189, 4.042, 9.709], [4.936, 7.294, 6.974], [7.406, 3.767, 12.259], [0.674, 3.029, 10.444], [6.409, 2.52, 7.781], [6.594, 1.3, 8.842], [6.242, 6.45, 7.421], [2.008, 2.812, 9.566], [8.523, 5.543, 8.4], [9.88, 7.824, 11.216], [10.264, 0.127, 6.221], [8.071, 1.031, 9.491], [1.067, 4.011, 11.764], [2.924, 9.063, 13.011], [8.448, 7.762, 11.964], [7.376, 5.36, 12.067], [9.132, 2.937, 5.885], [0.816, 5.0, 5.809], [6.099, 10.469, 8.032], [2.371, 8.158, 10.442], [6.217, 2.586, 6.156], [9.75, 4.507, 8.274], [10.428, 6.317, 10.996], [9.269, 3.171, 7.489], [0.504, 5.069, 7.407], [4.152, 6.164, 6.097], [0.719, 6.55, 5.244], [4.359, 9.7, 10.189], [3.755, 4.588, 6.328], [2.138, 6.497, 12.365], [2.544, 9.824, 8.402], [3.454, 4.271, 7.892], [2.256, 3.967, 19.203], [7.463, 6.754, 8.414], [5.854, 3.182, 12.369], [8.101, 3.035, 11.003], [3.888, 0.28, 6.408], [4.923, 3.544, 5.829], [3.371, 8.782, 9.325], [9.679, 10.195, 7.684], [2.31, 0.803, 18.902], [3.442, 2.451, 21.442], [0.716, 2.443, 21.636], [4.846, 7.693, 21.932], [3.474, 0.694, 23.393], [8.726, 0.695, 23.393], [1.192, 7.734, 17.086], [4.432, 7.664, 15.131], [0.71, 5.94, 21.641], [8.72, 4.194, 23.408], [4.787, 5.838, 18.019], [9.077, 9.93, 17.216], [5.892, 9.869, 17.446], [1.9, 2.762, 15.828], [10.093, 4.19, 21.932], [3.47, 4.192, 23.402], [1.035, 0.688, 23.452], [9.841, 4.258, 19.696], [3.433, 5.937, 21.445], [9.869, 4.533, 15.41], [8.683, 5.938, 21.446], [8.625, 5.956, 19.296], [8.692, 2.454, 21.446], [0.716, 9.438, 21.633], [7.453, 5.674, 17.49], [4.697, 8.125, 19.699], [2.183, 2.442, 23.024], [8.722, 7.691, 23.397], [0.727, 9.207, 18.416], [6.281, 7.698, 23.462], [7.423, 0.546, 16.996], [3.908, 2.881, 15.512], [1.374, 9.287, 15.618], [5.304, 4.306, 15.725], [4.846, 4.194, 21.932], [7.434, 2.446, 23.029], [5.962, 9.442, 21.64], [7.616, 0.451, 19.192], [10.148, 7.481, 15.56], [7.362, 4.174, 19.469], [9.802, 7.582, 19.926], [4.748, 4.046, 19.785], [3.176, 8.864, 17.38], [1.031, 7.691, 23.457], [5.938, 4.125, 17.973], [6.286, 0.694, 23.454], [10.098, 7.689, 21.929], [6.279, 4.194, 23.461], [9.299, 9.423, 19.24], [4.852, 0.696, 21.928], [3.47, 7.691, 23.399], [7.43, 5.943, 23.032], [5.967, 2.446, 21.639], [8.574, 2.49, 19.283], [5.959, 5.946, 21.646], [6.12, 9.58, 19.446], [3.44, 9.441, 21.444], [3.21, 5.761, 19.197], [2.802, 9.253, 19.288], [10.316, 0.97, 14.82], [2.182, 9.438, 23.024], [2.198, 6.003, 17.269], [8.692, 9.441, 21.445], [3.496, 2.331, 19.337], [1.028, 4.19, 23.458], [10.103, 0.69, 21.927], [7.432, 9.443, 23.026], [4.771, 0.62, 19.838], [9.983, 0.75, 19.851], [2.178, 5.938, 23.028], [7.101, 2.442, 17.56], [8.802, 6.072, 15.936], [9.708, 2.346, 17.665], [0.454, 8.546, 12.215], [9.585, 9.418, 14.383], [6.67, 1.213, 13.622], [7.499, 8.132, 19.024], [7.206, 6.786, 15.011], [9.942, 6.281, 17.73], [4.086, 3.963, 10.647], [0.673, 4.215, 17.532], [4.316, 2.702, 17.53], [4.63, 1.158, 14.92], [8.05, 3.201, 13.603], [3.744, 1.557, 11.741], [5.138, 5.968, 13.909], [3.489, 9.55, 15.052], [0.762, 0.705, 17.065], [10.549, 2.938, 14.014], [7.512, -0.009, 15.097], [5.824, 7.511, 16.948], [2.095, 7.402, 19.434]]}, "notes_on_the_results": {"known_limit": "Where our DFT code holds a lanthanide's 4f shell in the core, it uses pslibrary's PAW files with an added f projector. That projector was set by agreement with VASP, so a repeat in VASP isn't wholly independent. "}, "run_times": ["melt and quench of 2 cells with the learned potential PET-MAD, 64 runs (164 atoms): 2,838 to 6,521 s each on 4 vCPUs (AMD EPYC, Intel Xeon).", "r²SCAN relaxation in our DFT code, 127 runs (164 atoms): 148 to 838 s each on 16 vCPUs (AMD EPYC, Intel Xeon).", "HSE06 single point in our DFT code, 4 runs (164 atoms): 502 to 893 s each on 16 vCPUs (AMD EPYC, Intel Xeon)."]}